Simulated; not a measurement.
{"formula": "Al4Sb3As", "space_group": "P-43m", "property": "a dopant's or impurity's charge states, levels and formation energy", "of": {"defect": "Ta on Al's site"}, "series": ["Guests on Al's site in Al4Sb3As (P-43m)", "Ta on Al's site in different crystals"], "results": {"r²SCAN+rVV10": {"method": {"name": "r²SCAN+rVV10 supercell at one k-point, searched from several starting structures in PBEsol, corrected for its size, and set against HSE06's band edges, with the energies of the states that are stable or nearly so from a larger supercell of 96 atoms at four k-points", "program": "VASP 6.6.1 for the supercells and the alignment of the band edges, and our DFT code for the host's permittivities, gap in HSE06 and competing phases, with our own scripts for the search, the relaxations and the size correction", "known_error": "As it's run here, against 33 measured levels of 4d and 5d metals on a site (21 in Si or Ge), this method was 0.18 eV off on average, or 14% of the gap (35% at worst), and mostly too high, where guessing mid-gap is 26% off. Any that it didn't find in the gap (5) count as at its edge. That passed our mark. The tests of the method as it's run here weren't blind: the calculation, and our rules for which values count, were refined after results on those cases had been seen, though nothing was fitted to them. Formation energies were checked only for 8 interstitial 3d metals in Si, and were 0.43 eV (16%) from measured ones on average, and mostly too low.", "formation_energies": "They are VASP's, all raised by 0.02 eV, which is our DFT code's difference from it on single points at a charge of 0, each with its own elements. That is because VASP's PAW files here are lighter."}, "values": {"host_band_gap_in_HSE06_eV": 1.42, "stable_charges": [2, 1, 0], "transition_levels": [{"charges": "+2/+1", "above_valence_band_eV": 0.16, "below_conduction_band_eV": 1.26}, {"charges": "+1/0", "above_valence_band_eV": 0.56, "below_conduction_band_eV": 0.86}], "formation_energy_with_fermi_level_at_valence_band_top_eV": {"+2": 2.22, "+1": 2.38, "0": 2.94, "-1": 4.5, "-2": 6.54}, "formation_energy_with_fermi_level_in_mid_gap_eV": 2.94, "growth_for_these_energies": {"favours_the_defect": "most", "chemical_potentials_from_elements_at_0_K_eV": {"Ta": -0.44, "Al": -0.34}, "in_equilibrium_with": ["the phases into which the crystal would decompose, in its place", "solid AlAs from the Materials Project", "solid TaAs from the Materials Project"]}, "unpaired_electrons": {"+2": 0, "+1": 1, "0": 2}, "capture_of_a_carrier": {"check_of_the_relaxation_energy": {"method": "r²SCAN+rVV10 in VASP, on its own structures, corrected for each cell's size", "in_the_first_supercell_at_one_k_point_eV": 0.08, "in_96_atoms_with_four_k_points_eV": 0.08}, "charge_before": 1, "captures": "electron", "zero_phonon_line_eV": 0.86, "relaxation_energy_eV": 0.08, "mean_phonon_energy_meV": null, "huang_rhys_factor": null, "classical_barrier_to_nonradiative_capture_eV": null, "emission_peak_if_radiative_eV": 0.79, "emission_width_at_300_K_eV": 0.15}}, "bader_charges": {"method": "Bader's partition of r²SCAN+rVV10's density in our DFT code, on VASP's structures and spins, in units of e. They are usually much smaller than formal charges.", "by_the_cell's_charge": {"+2": {"guest": 1.3, "atom_that_it_replaces": 1.91, "nearest_neighbours": [{"element": "Sb", "count": 3, "mean_charge": -1.4, "in_the_perfect_crystal": -1.87}, {"element": "As", "count": 1, "mean_charge": -1.72, "in_the_perfect_crystal": -2.03}]}, "+1": {"guest": 1.21, "atom_that_it_replaces": 1.91, "nearest_neighbours": [{"element": "Sb", "count": 3, "mean_charge": -1.52, "in_the_perfect_crystal": -1.87}, {"element": "As", "count": 1, "mean_charge": -1.78, "in_the_perfect_crystal": -2.03}]}, "0": {"guest": 1.08, "atom_that_it_replaces": 1.91, "nearest_neighbours": [{"element": "Sb", "count": 3, "mean_charge": -1.63, "in_the_perfect_crystal": -1.87}, {"element": "As", "count": 1, "mean_charge": -1.85, "in_the_perfect_crystal": -2.03}]}}}, "second_code": {"method": "Our DFT code repeated the stable states in r²SCAN+rVV10 as single points on VASP's structures and spins, with its own PAW files and its own energies of the elements. It then searched each for a lower electronic state, with the spin free and the atoms held. The structures, the band edges, any change in a larger supercell and any hydrogen-like estimate are taken from the first calculation, so those aren't checked.", "levels_above_valence_band": {"(+2/+1)": {"VASP_eV": 0.16, "dft_eV": 0.16, "difference_as_percent_of_the_gap": -0.1}, "(+1/0)": {"VASP_eV": 0.56, "dft_eV": 0.56, "difference_as_percent_of_the_gap": -0.1}}, "formation_energy_from_the_elements_in_mid_gap": {"VASP_eV": 2.82, "dft_eV": 2.84, "difference_as_percent": 0.8}, "search_by_charge": {"+2": "It found no state more than 0.05 eV lower.", "+1": "It found no state more than 0.05 eV lower.", "0": "It found no state more than 0.05 eV lower."}}, "g0w0": {"method": "Our DFT code ran G₀W₀ from r²SCAN, without spin–orbit coupling, on the host's own cell, with a k-mesh of 4×4×4, and on the defect's closed shells, with the supercell's 48 sites and one k-point. A closed shell's quasiparticle gives the level with the atoms held, and our own code corrects that for the cell's size, taking its charge as a point. VASP's energy of the relaxation that follows is added where an electron leaves, and subtracted where one arrives. A level that takes several electrons at once is the mean of its steps. These levels weren't converged in the cell's size or checked against measurements, and a d or f level can depend strongly on the functional from which G₀W₀ starts.", "host's_gap_eV": 1.66, "levels": {"(+2/+1)": {"r²SCAN+rVV10's_level_as_percent_of_HSE06's_gap": 12, "G₀W₀'s_level_above_its_valence_band_eV": 0.31, "as_percent_of_its_gap": 19, "steps": [{"from_charge": 2, "to_charge": 1, "G₀W₀'s_level_with_the_atoms_held_eV": 0.35, "r²SCAN+rVV10's_relaxation_energy_eV": 0.07, "change_in_a_larger_supercell_eV": 0.04}]}}}}, "HSE06": {"method": {"name": "HSE06 supercell at one k-point, with the atoms relaxed from where r²SCAN+rVV10 left them after a search in PBEsol, and corrected for its size, with r²SCAN+rVV10's changes of energy in a larger supercell of 96 atoms at four k-points", "program": "Our DFT code, after the semilocal runs in VASP 6.6.1, with our own scripts for the search, the relaxations and the size correction", "known_error": "As it's run here, against 33 measured levels of 4d and 5d metals on a site (21 in Si or Ge), this method was 0.12 eV off on average, or 10% of the gap (32% at worst), and mostly too high, where guessing mid-gap is 26% off. Any that it didn't find in the gap (6) count as at its edge. That passed our mark. The tests of the method as it's run here weren't blind: the calculation, and our rules for which values count, were refined after results on those cases had been seen, though nothing was fitted to them."}, "values": {"host_band_gap_eV": 1.42, "stable_charges": [1, 0], "transition_levels": [{"charges": "+1/0", "above_valence_band_eV": 0.46, "below_conduction_band_eV": 0.97}], "capture_of_a_carrier": {"check_of_the_relaxation_energy": {"method": "r²SCAN+rVV10 in VASP, on its own structures, corrected for each cell's size", "in_the_first_supercell_at_one_k_point_eV": 0.08, "in_96_atoms_with_four_k_points_eV": 0.08}, "charge_before": 1, "captures": "electron", "zero_phonon_line_eV": 0.97, "relaxation_energy_eV": 0.09, "mean_phonon_energy_meV": null, "huang_rhys_factor": null, "classical_barrier_to_nonradiative_capture_eV": null, "emission_peak_if_radiative_eV": 0.88, "emission_width_at_300_K_eV": 0.16}}}, "DD-RSH-CAM": {"method": {"name": "DD-RSH-CAM supercell at one k-point, with the atoms relaxed from where r²SCAN+rVV10 left them after a search in PBEsol, and corrected for its size, with r²SCAN+rVV10's changes of energy in a larger supercell of 96 atoms at four k-points", "program": "Our DFT code, after the semilocal runs in VASP 6.6.1, with our own scripts for the search, the relaxations and the size correction", "known_error": "As it's run here, against 31 measured levels of 4d and 5d metals on a site (21 in Si or Ge), this method was 0.17 eV off on average, or 13% of the gap (32% at worst), and mostly too high, where guessing mid-gap is 25% off. Any that it didn't find in the gap (6) count as at its edge. That passed our mark. It gave no value for 2 more. The tests of the method as it's run here weren't blind: the calculation, and our rules for which values count, were refined after results on those cases had been seen, though nothing was fitted to them."}, "values": {"host_band_gap_eV": 1.47, "stable_charges": [1, 0], "transition_levels": [{"charges": "+1/0", "above_valence_band_eV": 0.44, "below_conduction_band_eV": 1.03}], "capture_of_a_carrier": {"check_of_the_relaxation_energy": {"method": "r²SCAN+rVV10 in VASP, on its own structures, corrected for each cell's size", "in_the_first_supercell_at_one_k_point_eV": 0.08, "in_96_atoms_with_four_k_points_eV": 0.08}, "charge_before": 1, "captures": "electron", "zero_phonon_line_eV": 1.03, "relaxation_energy_eV": 0.08, "mean_phonon_energy_meV": null, "huang_rhys_factor": null, "classical_barrier_to_nonradiative_capture_eV": null, "emission_peak_if_radiative_eV": 0.95, "emission_width_at_300_K_eV": 0.16}}}}, "agreement": "The functionals r²SCAN+rVV10, HSE06 and DD-RSH-CAM agree that this defect can turn positive (a donor level), but not on its charges: in r²SCAN+rVV10 it is stable at a charge of +2, +1 and 0; in HSE06 and DD-RSH-CAM at +1 and 0. A level counts here however deep it is, and needn't dope the crystal. The one level that can be compared is (+1/0): r²SCAN+rVV10, HSE06 and DD-RSH-CAM put it 39%, 32% and 30% of the way up their gaps, and differ by 9% of the gap. These results aren't independent: the hybrids start from r²SCAN+rVV10's structures and spins, or from each other's, and try no other charge, and r²SCAN+rVV10 takes HSE06's band edges.", "formation_energy_from_the_elements_in_mid_gap": {"about": "The guest comes from its element at 0 K, and any atom that it replaces returns to its own, so no compound limits their chemical potentials. The Fermi level is in the middle of HSE06's gap, and each method has its own lowest charge there. The elements have r²SCAN's structures and magnetic orders in each method, but for weak moments and moves worth under 0.05 eV, and any change that r²SCAN found in a larger supercell is added in each. Unless it's noted otherwise, the r²SCAN and rev-vdW-DF2 values are VASP's, shifted by our DFT code's difference from it on single points in r²SCAN. The HSE06 value comes from the same code and supercells as its levels, with no dispersion forces. The rev-vdW-DF2 value comes from single points in VASP on r²SCAN's structures and spins, at each charge within 0.5 eV of the lowest in r²SCAN. HSE06's and rev-vdW-DF2's formation energies haven't been checked against measurements. The charge in mid-gap is 0 in r²SCAN+rVV10, 0 in HSE06, +1 in rev-vdW-DF2. HSE06's value rests on elemental Ta, and a hybrid is poorly suited to a metal with partly filled d bands.", "r²SCAN+rVV10": {"program": "VASP, shifted towards our DFT code", "charge": 0, "energy_eV": 2.84}, "HSE06": {"program": "our DFT code", "charge": 0, "energy_eV": 2.82, "by_charge_with_fermi_level_at_valence_band_top_eV": {"+1": 2.36, "0": 2.82}}, "rev-vdW-DF2": {"program": "VASP, shifted towards our DFT code", "charge": 1, "energy_eV": 3.19}, "agreement": {"on_the_sign": "they agree", "spread_eV": 0.37, "spread_as_percent_of_the_mean_size": 13}}, "explaining_quantities": {"about": "These are for the first supercell, and the charges that came out stable, except those whose energy is only an estimate. Each functional relaxes from the last one's structure, and stops once it's predicted to gain under 8 meV more (16 in r²SCAN, after its first step), so distances may be a few hundredths of an Å off its own minimum, or still the last one's. One k-point can split bonds that should be equal, by as much as 6% for a soft centre in a narrow gap, and so a splitting of that size doesn't show a real distortion. A guest's move off its site may be false too. Orbitals are Kohn–Sham ones at the supercell's one k-point, which misses the band edges, and count from that functional's own valence-band top with no correction for the cell's charge, so they aren't transition levels. The nearest atoms needn't all be bonded.", "host_band_edges_on_r²SCAN+rVV10's_structure_with_the_mean_potentials_aligned": {"r²SCAN+rVV10": {"valence_band_top_eV": 0.0, "conduction_band_bottom_eV": 1.13}, "HSE06": {"valence_band_top_eV": -0.26, "conduction_band_bottom_eV": 1.17}}, "host_static_permittivity_in_r²SCAN_principal_values": [11.3, 11.3, 11.3], "r²SCAN+rVV10": {"moments_and_shares": "within VASP's atomic spheres", "nearest_atoms_of_the_replaced_atom_Å": {"As": [2.51], "Sb": [2.65, 2.65, 2.65]}, "by_charge": {"+2": {"nearest_atoms_Å": {"As": [2.54], "Sb": [2.68, 2.68, 2.68]}, "guest_off_its_site_Å": 0.08, "largest_move_of_a_host_atom_Å": 0.11, "the_cell's_moment_μB": 0, "highest_filled_orbital": {"eV": -0.64, "percent_on_the_guest": 3}, "lowest_empty_orbital": {"eV": 0.41, "percent_on_the_guest": 75}}, "+1": {"nearest_atoms_Å": {"As": [2.55], "Sb": [2.72, 2.72, 2.72]}, "guest_off_its_site_Å": 0.11, "largest_move_of_a_host_atom_Å": 0.15, "the_cell's_moment_μB": 1, "moment_on_the_guest_μB": 0.7, "highest_filled_orbital": {"eV": 0.05, "percent_on_the_guest": 69}, "lowest_empty_orbital": {"eV": 0.55, "percent_on_the_guest": 76}}, "0": {"nearest_atoms_Å": {"As": [2.57], "Sb": [2.73, 2.74, 2.74]}, "guest_off_its_site_Å": 0.09, "largest_move_of_a_host_atom_Å": 0.15, "the_cell's_moment_μB": 2, "moment_on_the_guest_μB": 1.25, "highest_filled_orbital": {"eV": 0.36, "percent_on_the_guest": 74}, "lowest_empty_orbital": {"eV": 1.34, "percent_on_the_guest": 54}}}}, "HSE06": {"moments_and_shares": "Hirshfeld's and Voronoi's, in our DFT code", "nearest_atoms_of_the_replaced_atom_Å": {"As": [2.51], "Sb": [2.65, 2.65, 2.65]}, "by_charge": {"+1": {"nearest_atoms_Å": {"As": [2.54], "Sb": [2.7, 2.7, 2.7]}, "guest_off_its_site_Å": 0.1, "largest_move_of_a_host_atom_Å": 0.13, "the_cell's_moment_μB": 1, "moment_on_the_guest_μB": 0.83, "highest_filled_orbital": {"eV": -0.09, "percent_on_the_guest": 43}, "lowest_empty_orbital": {"eV": 0.99, "percent_on_the_guest": 55}}, "0": {"nearest_atoms_Å": {"As": [2.57], "Sb": [2.72, 2.73, 2.73]}, "guest_off_its_site_Å": 0.1, "largest_move_of_a_host_atom_Å": 0.15, "the_cell's_moment_μB": 2, "moment_on_the_guest_μB": 1.54, "highest_filled_orbital": {"eV": 0.25, "percent_on_the_guest": 52}, "lowest_empty_orbital": {"eV": 1.68, "percent_on_the_guest": 32}}}}, "DD-RSH-CAM": {"moments_and_shares": "Hirshfeld's and Voronoi's, in our DFT code", "nearest_atoms_of_the_replaced_atom_Å": {"As": [2.51], "Sb": [2.65, 2.65, 2.65]}, "by_charge": {"+1": {"no_atom_moved_in_this_functional": true, "nearest_atoms_Å": {"As": [2.56], "Sb": [2.72, 2.72, 2.72]}, "guest_off_its_site_Å": 0.11, "largest_move_of_a_host_atom_Å": 0.15, "the_cell's_moment_μB": 1, "moment_on_the_guest_μB": 0.87, "highest_filled_orbital": {"eV": -0.19, "percent_on_the_guest": 39}, "lowest_empty_orbital": {"eV": 1.05, "percent_on_the_guest": 54}}, "0": {"no_atom_moved_in_this_functional": true, "nearest_atoms_Å": {"As": [2.58], "Sb": [2.73, 2.74, 2.74]}, "guest_off_its_site_Å": 0.09, "largest_move_of_a_host_atom_Å": 0.15, "the_cell's_moment_μB": 2, "moment_on_the_guest_μB": 1.57, "highest_filled_orbital": {"eV": 0.13, "percent_on_the_guest": 49}, "lowest_empty_orbital": {"eV": 1.77, "percent_on_the_guest": 31}}}}}, "structure": {"host": {"relaxed_in": "r²SCAN+rVV10", "relaxed_by": "our DFT code", "cell": {"a": 6.035}, "sites": [["Al", "4e", 0.2401, 0.2401, 0.2401], ["Sb", "3c", 0, 0.5, 0.5], ["As", "1a", 0, 0, 0]], "starting_structure": "an ordered model of a disordered alloy, made by putting other elements into a structure from the Materials Project or the Crystallography Open Database and relaxing it with the learned potential PET-OMat"}, "defect_in_r²SCAN+rVV10": {"supercell_vectors_Å": [[-6.035, -6.035, 6.035], [-6.035, 6.035, 6.035], [-6.035, 0.0, -12.07]], "the_16_nearest_atoms_from_the_guest_by_charge_Å": {"+2": [["As", -1.47, -1.45, -1.47], ["Sb", -1.37, 1.64, 1.62], ["Sb", 1.62, -1.37, 1.64], ["Sb", 1.61, 1.65, -1.38], ["Al", 0.05, -2.89, -2.91], ["Al", -2.92, -2.88, 0.06], ["Al", -2.92, 0.08, -2.9], ["Al", 3.21, -2.85, 0.01], ["Al", -0.01, -2.85, 3.21], ["Al", 3.2, 0.01, -2.87], ["Al", -2.87, 3.21, -0.01], ["Al", -2.89, 0.02, 3.21], ["Al", -0.03, 3.22, -2.87], ["Al", 3.21, 3.24, 0.1], ["Al", 3.24, 0.11, 3.24], ["Al", 0.1, 3.25, 3.23]], "+1": [["As", -1.46, -1.51, -1.45], ["Sb", -1.35, 1.68, 1.65], ["Sb", 1.65, 1.68, -1.36], ["Sb", 1.65, -1.41, 1.65], ["Al", -2.87, 0.06, -2.86], ["Al", 0.08, -2.91, -2.88], ["Al", -2.89, -2.91, 0.09], ["Al", 3.21, 0.03, -2.82], ["Al", -2.83, 0.03, 3.21], ["Al", -2.84, 3.22, 0.04], ["Al", 0.03, 3.22, -2.84], ["Al", 0.06, -2.86, 3.23], ["Al", 3.24, -2.86, 0.06], ["Al", 3.24, 0.07, 3.23], ["Al", 3.25, 3.23, 0.1], ["Al", 0.11, 3.23, 3.26]], "0": [["As", -1.49, -1.49, -1.48], ["Sb", 1.65, -1.41, 1.66], ["Sb", -1.41, 1.66, 1.66], ["Sb", 1.66, 1.66, -1.41], ["Al", -2.89, 0.05, -2.88], ["Al", 0.04, -2.89, -2.88], ["Al", -2.89, -2.89, 0.05], ["Al", 3.2, -2.85, 0.05], ["Al", 3.21, 0.05, -2.85], ["Al", 0.04, -2.85, 3.2], ["Al", -2.86, 0.05, 3.2], ["Al", 0.04, 3.21, -2.85], ["Al", -2.85, 3.21, 0.05], ["Al", 3.21, 3.22, 0.06], ["Al", 3.21, 0.06, 3.22], ["Al", 0.06, 3.22, 3.22]]}}}, "notes": {"on all the methods": ["Charges from +2 to −4 were calculated, in a supercell of 48 atoms whose images lie 10.5 Å apart. There, at one mean-value k-point, away from Γ, VASP relaxed 57 defect structures with PBEsol, and then, with r²SCAN+rVV10, the best at each charge that the defect held. A relaxation stops, often at its first step in the second functional, once it is predicted to gain under 4 meV more in the first or 8 meV in the second (16 after its first step), and that gain is counted. One that runs out of steps may have up to 50 meV left. The size correction (after Kumagai and Oba) uses a static permittivity of 11.3. Of the structures in PBEsol, 16 began from random distortions, at charges of +2, +1, 0 and −1. Where PBEsol left other forms near the best there, the lowest few were relaxed in r²SCAN+rVV10 too. Last, seven in PBEsol began from the best structure of a nearby charge. That stage found no clearly lower state that is counted.", "Only the nearest neighbours are listed, so longer bonds may be left out.", "Every value leaves out spin–orbit coupling, which in r²SCAN+rVV10 narrows the host's gap by 0.18 eV (16%). It is strong in the 5d shell of Ta, so any level or spin that involves that shell is less sure.", "The host was relaxed with its symmetry kept. On a coarser k-mesh that both codes took, VASP's gap with the supercell's PAW files differs from our DFT code's in HSE06 by +0.018 eV (+1.3%), and in DD-RSH-CAM by +0.088 eV (+6.0%). The conduction-band bottom is set by our DFT code's gap, so depths below it from VASP's cells would change by as much against VASP's own.", "DD-RSH-CAM's share of exact exchange comes from the electronic permittivity in r²SCAN, and wasn't made self-consistent. Fitted to the screening in the random-phase approximation on r²SCAN's bands, its inverse range is 1.16 Å⁻¹.", "The search can still miss a lower structure. In 91 settled defects of a random sample, twelve further random starting structures at each charge that they held lowered the least energy at some Fermi level by over 0.1 eV in 11, in r²SCAN's first supercell. The median of those falls was 0.4 eV (17% of the gap), and the largest 1.9 eV. Counting unstable charges too, 27 of 424 states fell by over 0.1 eV. This record's values include no such further random structures.", "To scale any error here, 0.1 eV is 7% of this crystal's gap in HSE06. The tests and other runs of ours that the methods' notes cite mostly used earlier builds of the programs."], "on r²SCAN+rVV10": ["Aligned by the mean electrostatic potential, HSE06's valence-band top lies 0.26 eV below r²SCAN+rVV10's, and its conduction-band bottom 0.04 eV above r²SCAN+rVV10's, whose gap is 1.13 eV with the supercell's settings. Unless it is said below, a deep level stays put while those edges move, so its depth changes by that edge's shift.", "With r²SCAN+rVV10, VASP also relaxed the states that are stable or nearly so in a larger supercell, of 96 atoms whose images lie 14.8 Å apart, and corrected them likewise. That changed their energies by −0.16 eV at +2, −0.12 eV at +1, −0.13 eV at 0 and −0.11 eV at −1. In that cell they and the perfect crystal were last relaxed with four k-points in place of one, which by itself changed their energies by up to 0.06 eV. The results include those changes, while the structures and the relaxation that follows a capture are the first cell's. Any other charge takes the change of the nearest one that was repeated. Counting from the valence-band top, the first cell alone gave (+2/+1) at 0.13 eV; (+1/0) at 0.57 eV. A still larger cell might move the formation energy by up to as much again, either way.", "No negative state was found to be stable in the gap (though the crossing (0/−1) lies only 0.13 eV inside the conduction band).", "At a charge of +2, it has 1 As at 2.54 Å and 3 Sb at 2.68 Å, where Al had 1 As at 2.51 Å and 3 Sb at 2.65 Å. At a charge of +1, with one unpaired electron and 82% of the atoms' spin on one Ta, it has 1 As at 2.55 Å and 3 Sb at 2.72 Å, where Al had 1 As at 2.51 Å and 3 Sb at 2.65 Å. At a charge of 0, with two unpaired electrons and 83% of the atoms' spin on one Ta, it has 1 As at 2.57 Å and 3 Sb at 2.74 Å, where Al had 1 As at 2.51 Å and 3 Sb at 2.65 Å.", "These energies put the crystal 26 meV per atom above its competing phases of other formulas, which is within the functional's error, so it is taken as level with them, which narrows the chemical potentials' range or fixes them.", "At a charge of +1 the defect can capture an electron from the conduction-band bottom, which frees 0.86 eV. The atoms then move, by 1.2 amu^½ Å in mass-weighted distance, and give 0.08 eV to phonons, so the emission peaks at 0.79 eV. Of that relaxation, 0.02 eV is the correction for the cell's size, mostly for the ions' polarisation beyond it. The motion and its forces are only those within the cell. They relax too little within the cell for the phonons' energy to be told from noise, but by a classical estimate the band is 0.15 eV wide at half its height at 300 K. As it came, that energy is 34 meV, for a Huang–Rhys factor of 2.3, which is only for information. The two states' parabolas cross 2.0 eV up, which is the classical barrier to capture without light. Any error in HSE06's gap passes into these energies. This isn't the light of a transition within Ta's own d or f shells, which wasn't calculated. With so little relaxation the barrier can't be told from noise either. In our tests of an earlier version of this method in GaN, emission peaks were 0.15 to 0.9 eV too low, or 4 to 26% of its gap.", "Where Ta has a partly filled d or f shell, its levels are less sure, since r²SCAN misplaces such a shell. That near the valence-band top, and at so high a charge, (+2/+1) may not lie in the gap at all, given the error of the correction for the cell's size.", "With the Fermi level at the valence-band top, the formation energy is 8.69 eV at a charge of −3 and 10.82 eV at −4. By these runs those charges are never stable, and in a larger cell the defect may not keep them.", "The level (+2/+1) lies inside r²SCAN's own valence band, and would leave the gap if it moved with that edge to HSE06's.", "The chemical potentials rest on energies at 0 K in r²SCAN+rVV10, by our DFT code, of the elements, the host and any competing phases, each relaxed within its symmetry and searched for lower magnetic states in small cells. Those phases were picked from lists of known and predicted crystals by earlier calculations and learned potentials' estimates, so one may have been missed. Unmeasured cells that seem to be only the host with a little of the guest weren't counted.", "The formation energy depends only on the difference between the two chemical potentials, and other pairs may give the same."], "on HSE06": ["Our DFT code then relaxed the perfect cell and seven of the defect's structures in HSE06, on the same lattice but without dispersion forces. The perfect cell's atoms moved by up to 0.01 Å, which gained 0.00 eV, and the defect's structures were given the same moves beforehand. The valence-band top and the gap of 1.42 eV are HSE06's by our DFT code for the crystal's own cell, whose atoms were relaxed likewise, but on a k-mesh and with its symmetry kept. That hardly changed the gap.", "At each structure's end our DFT code searched for a lower electronic state, with the net spin free. The atoms were held in that search, so it can miss a state that is lower only once they have moved. For the states that count it found none more than 0.03 eV lower.", "With r²SCAN+rVV10, VASP also relaxed the states that are stable or nearly so in a larger supercell, of 96 atoms whose images lie 14.8 Å apart, and corrected them likewise. That changed their energies by −0.16 eV at +2, −0.12 eV at +1, −0.13 eV at 0 and −0.11 eV at −1. In that cell they and the perfect crystal were last relaxed with four k-points in place of one, which by itself changed their energies by up to 0.06 eV. HSE06 wasn't run in that cell, and its energies at those charges are given the same changes. Any other charge takes the change of the nearest one that was repeated.", "As the Fermi level rises through the gap, the defect's charge goes from +1 to 0. (+1/0) lies 0.46 eV above the valence-band top and 0.97 eV below the conduction-band bottom. No negative state was found to be stable in the gap (though the crossing (0/−1) lies only 0.05 eV inside the conduction band).", "Counting from the valence-band top, the study from r²SCAN+rVV10's energies, in the same gap, has (+2/+1) at 0.16 eV; (+1/0) at 0.56 eV.", "At a charge of +1, with one unpaired electron and 82% of the atoms' spin on one Ta, it has 1 As at 2.54 Å and 3 Sb at 2.70 Å, where Al had 1 As at 2.52 Å and 3 Sb at 2.65 Å. At a charge of 0, with two unpaired electrons and 77% of the atoms' spin on one Ta, it has 1 As at 2.57 Å and 3 Sb at 2.73 Å, where Al had 1 As at 2.52 Å and 3 Sb at 2.65 Å.", "The defect's own relaxation in HSE06 gained 0.00 eV at +2, 0.00 eV at +1, 0.00 eV at 0, 0.00 eV at −1, 0.01 eV at −2, 0.03 eV at −3 and 0.02 eV at −4.", "At a charge of +1 the defect can capture an electron from the conduction-band bottom, which frees 0.97 eV. The atoms then move, by 1.2 amu^½ Å in mass-weighted distance, and give 0.09 eV to phonons, so the emission peaks at 0.88 eV. Of that relaxation, 0.02 eV is the correction for the cell's size, mostly for the ions' polarisation beyond it. The motion and its forces are only those within the cell. They relax too little within the cell for the phonons' energy to be told from noise, but by a classical estimate the band is 0.16 eV wide at half its height at 300 K. As it came, that energy is 32 meV, for a Huang–Rhys factor of 2.8, which is only for information. The two states' parabolas cross 2.2 eV up, which is the classical barrier to capture without light. Any error in HSE06's gap passes into these energies. This isn't the light of a transition within Ta's own d or f shells, which wasn't calculated. With so little relaxation the barrier can't be told from noise either. This hybrid's light, as it's calculated here, wasn't checked against measurement.", "Where Ta has a partly filled d or f shell, its levels are less sure, since its starting structures and spins come from semilocal functionals, and a hybrid too can misplace such a shell."], "on DD-RSH-CAM": ["Our DFT code then relaxed the perfect cell and seven of the defect's structures in DD-RSH-CAM, on the same lattice but without dispersion forces. The perfect cell's atoms hardly moved. The valence-band top and the gap of 1.47 eV are DD-RSH-CAM's by our DFT code for the crystal's own cell, whose atoms were relaxed likewise, but on a k-mesh and with its symmetry kept. That hardly changed the gap. DD-RSH-CAM's share of exact exchange falls from 100% at short range to 10% at long range, which is the inverse of the crystal's electronic permittivity, and is half way between at 0.4 Å.", "At each structure's end our DFT code searched for a lower electronic state, with the net spin free. The atoms were held in that search, so it can miss a state that is lower only once they have moved. For the states that count it found none more than 0.03 eV lower.", "With r²SCAN+rVV10, VASP also relaxed the states that are stable or nearly so in a larger supercell, of 96 atoms whose images lie 14.8 Å apart, and corrected them likewise. That changed their energies by −0.16 eV at +2, −0.12 eV at +1, −0.13 eV at 0 and −0.11 eV at −1. In that cell they and the perfect crystal were last relaxed with four k-points in place of one, which by itself changed their energies by up to 0.06 eV. DD-RSH-CAM wasn't run in that cell, and its energies at those charges are given the same changes. Any other charge takes the change of the nearest one that was repeated.", "As the Fermi level rises through the gap, the defect's charge goes from +1 to 0. (+1/0) lies 0.44 eV above the valence-band top and 1.03 eV below the conduction-band bottom. No negative state was found to be stable in the gap (though the crossing (0/−1) lies only 0.01 eV inside the conduction band).", "Counting from the valence-band top, the study from r²SCAN+rVV10's energies, in HSE06's gap of 1.4 eV, has (+2/+1) at 0.16 eV; (+1/0) at 0.56 eV. That puts (+2/+1) 1.26 eV and (+1/0) 0.86 eV below HSE06's conduction-band bottom.", "At a charge of +1, with one unpaired electron and 84% of the atoms' spin on one Ta, it has 1 As at 2.56 Å and 3 Sb at 2.72 Å, where Al had 1 As at 2.51 Å and 3 Sb at 2.65 Å. At a charge of 0, with two unpaired electrons and 79% of the atoms' spin on one Ta, it has 1 As at 2.58 Å and 3 Sb at 2.74 Å, where Al had 1 As at 2.51 Å and 3 Sb at 2.65 Å.", "The defect's own relaxation in DD-RSH-CAM gained 0.00 eV at +2, 0.00 eV at +1, 0.00 eV at 0, 0.00 eV at −1, 0.01 eV at −2, 0.03 eV at −3 and 0.02 eV at −4.", "At a charge of +1 the defect can capture an electron from the conduction-band bottom, which frees 1.03 eV. The atoms then move, by 1.2 amu^½ Å in mass-weighted distance, and give 0.08 eV to phonons, so the emission peaks at 0.95 eV. Of that relaxation, 0.02 eV is the correction for the cell's size, mostly for the ions' polarisation beyond it. The motion and its forces are only those within the cell. They relax too little within the cell for the phonons' energy to be told from noise, but by a classical estimate the band is 0.16 eV wide at half its height at 300 K. As it came, that energy is 34 meV, for a Huang–Rhys factor of 2.5, which is only for information. The two states' parabolas cross 2.6 eV up, which is the classical barrier to capture without light. Any error in DD-RSH-CAM's gap passes into these energies. This isn't the light of a transition within Ta's own d or f shells, which wasn't calculated. With so little relaxation the barrier can't be told from noise either. This hybrid's light, as it's calculated here, wasn't checked against measurement.", "Where Ta has a partly filled d or f shell, its levels are less sure, since its starting structures and spins come from semilocal functionals, and a hybrid too can misplace such a shell."]}, "run_times": ["HSE06 single point, with a search for lower states, in our DFT code, 2 runs (48 atoms): 87 to 163 s each on 8 vCPUs (AMD EPYC).", "HSE06 relaxation, with a search for lower states, in our DFT code (48 atoms): 15 s on one H200.", "HSE06 band edges of the host in our DFT code (8 atoms): 7 s on 16 vCPUs (AMD EPYC).", "HSE06 relaxation of the host's own cell in our DFT code (8 atoms): 12 s on 8 vCPUs (Intel Xeon).", "HSE06 band edges of the host in our DFT code (8 atoms): 7 s on 8 vCPUs (AMD EPYC).", "HSE06 relaxation, with a search for lower states, in our DFT code, 7 runs (48 atoms): 244 to 791 s each on 8 vCPUs (AMD EPYC, Intel Xeon).", "DD-RSH-CAM single point, with a search for lower states, in our DFT code, 2 runs (48 atoms): 124 to 213 s each on 8 vCPUs (AMD EPYC).", "DD-RSH-CAM relaxation, with a search for lower states, in our DFT code, 8 runs (48 atoms): 78 to 1,023 s each on 8 vCPUs (AMD EPYC, Intel Xeon).", "DD-RSH-CAM band edges of the host in our DFT code (8 atoms): 8 s on 16 vCPUs (AMD EPYC).", "DD-RSH-CAM relaxation of the host's own cell in our DFT code (8 atoms): 22 s on 8 vCPUs (Intel Xeon).", "DD-RSH-CAM band edges of the host in our DFT code (8 atoms): 44 s on 8 vCPUs (Intel Xeon).", "HSE06 single point of a reference in our DFT code, 2 runs (1 atoms): 11 to 13 s each on 8 vCPUs (AMD EPYC).", "r²SCAN+rVV10 single point, with a search for lower states, in our DFT code, 4 runs (48 atoms): 64 to 187 s each on 8 vCPUs (Intel Xeon).", "r²SCAN+rVV10 single point of a reference in our DFT code, 2 runs (1 atoms): 4 s each on 8 vCPUs (AMD EPYC).", "G₀W₀ of the host in our DFT code (8 atoms): 25 s on 16 vCPUs (Intel Xeon).", "G₀W₀ of a doped supercell in our DFT code (48 atoms): 55 s on 16 vCPUs (AMD EPYC)."]}